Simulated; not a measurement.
{"formula": "LiTl3Mo2O8", "space_group": "P6_3mc", "property": "lattice thermal conductivity", "of": {"temperature_K": 600}, "method": {"name": "the phonons' Boltzmann equation with three-phonon, four-phonon and isotope scattering, and wave-like tunnelling between branches, on forces from r²SCAN", "program": "The DFT code, phono3py 4.13 and FourPhonon 1.3, with our own scripts for the force constants", "known_error": "In our tests near 300 K, some in PBEsol, crystals that were too anharmonic for this method or had imaginary modes came out at 0.3 to 4 times the measured value."}, "notes": ["An element's sites are numbered in the order in which the structure lists them.", "Wavevectors q are in the reciprocal axes of the conventional cell.", "The vibrations are calculated without spin–orbit coupling, which can shift them with such heavy atoms.", "The remaining notes are on the crystal's structure and ground state.", "In a wide-gap oxide of Ti, V, Nb, Ta, Mo or W, the gap in r²SCAN is typically 0 to 15% below the measured edge of absorption, by our tests.", "With spin–orbit coupling a gap in r²SCAN is usually too narrow, so it needn't be nearer the real one than the gap without."], "caution": "Some of these results are doubtful; see the notes after them.", "structure": {"cell": {"a": 6.007, "c": 15.779}, "sites": [["Li", "2b", "1/3", "2/3", 0], ["Tl", "2a", 0, 0, 0.1021], ["Tl", "2a", 0, 0, 0.3575], ["Tl", "2b", "1/3", "2/3", 0.199], ["Mo", "2b", "1/3", "2/3", 0.5023], ["Mo", "2b", "1/3", "2/3", 0.7724], ["O", "2b", "1/3", "2/3", 0.391], ["O", "2b", "1/3", "2/3", 0.8824], ["O", "6c", 0.1711, 0.8289, 0.7366], ["O", "6c", 0.4932, 0.5068, 0.5421]], "relaxed_in": "r²SCAN", "starting_structure": "a measured one from the Crystallography Open Database"}, "values": {"conductivity_W_per_m_K": null}, "ground_state": {"method": "r²SCAN", "program": "dft", "energy_above_hull_meV_per_atom": 0, "magnetic_order": "none"}, "notes_on_the_results": {"notes": ["The conductivity isn't settled, since at 600 K the calculated widths of its phonons are on average 55.0% of their frequencies, counting none as over 100%, and we trust this perturbation theory only up to 8%. Without four-phonon scattering, whose calculated rates are unsure once they are so high, the mean width would be 18.6%. The fitted force constants give no imaginary phonon.", "The solution itself came to 0.71 W/(m K), as a mean over directions. That and the figures below may be far off, and count as no values. In our tests, crystals that were too anharmonic mostly came out at 0.4 to 0.9 times their measured conductivities, but CuI at 4 times. The force constants were fitted to the forces in 50 randomly displaced supercells, with Born charges found by perturbation theory with r²SCAN.", "By direction, the solution came to 0.70 W/(m K) in the plane of a and b, and 0.73 along c.", "The heat capacity is 2.18 MJ/(m³ K). In displacements as large as classical thermal motion's, the cubic forces are 22% of the harmonic ones. The strongest bonds set that figure, which says little of a loosely held atom. Over all the modes, most of which carry little heat, the phonons' widths are on average 55.0% of their frequencies, and would be 18.6% without four-phonon scattering. Four-phonon collisions make 65% of the scattering of those that carry the heat.", "Half of the heat is carried by phonons below 67 cm⁻¹, and nine tenths below 511, in a spectrum that reaches 975 and whose widest gap runs from 520 to 778. Half is carried by free paths of over 0.14 nm, in modes that hold 5.5% of the heat capacity. Half is carried by phonons that are faster than 0.99 km/s, and half by those that live longer than 0.19 ps. These medians follow whichever modes still carry the heat, so more scattering can raise them.", "By frequency, in steps of 100 cm⁻¹ from zero, the shares of the heat are 54, 12, 7, 17, 1, 0, 0, 2 and 7%, with 1% above 900. By branch, counted from the lowest at each wavevector, the first 6 carry 9, 8, 7, 4, 8 and 1%, and the other 78 together 63%.", "These are the 8 modes with the largest shares of the heat on this mesh of 243 wavevectors, each with its number of equivalent wavevectors, its frequency, speed and lifetime, and their joint share: branch 2 at q = (1/9, 0, 0), ×6, 9 cm⁻¹, 1.1 km/s, 3.1 ps, 4.3%; branch 3 at q = (1/9, 0, 1/3), ×12, 14 cm⁻¹, 1.5 km/s, 0.82 ps, 3.9%; branch 5 at q = (1/9, 0, 0), ×6, 21 cm⁻¹, 2.5 km/s, 0.44 ps, 3.2%; branch 1 at q = (1/9, 0, 0), ×6, 6 cm⁻¹, 0.88 km/s, 3.1 ps, 2.8%; branch 5 at q = (0, 0, 1/3), ×2, 18 cm⁻¹, 2.6 km/s, 0.91 ps, 2.8%; branch 1 at q = (1/9, 0, 1/3), ×12, 10 cm⁻¹, 1.0 km/s, 1.2 ps, 2.7%; branch 4 at q = (1/9, 0, 1/3), ×12, 17 cm⁻¹, 1.9 km/s, 0.47 ps, 2.5%; branch 2 at q = (1/9, 0, 1/3), ×12, 11 cm⁻¹, 1.0 km/s, 1.1 ps, 1.6%. The modes nearest Γ also stand for the longer waves that the mesh misses, so their shares, and those of the lowest frequencies, depend on the mesh. The four-phonon rates are sampled at random, so the lifetime and share of a mode that is scattered mostly that way can be far off.", "It would be 11% higher without four-phonon scattering, the same with one isotope of each element, and the same by relaxation times, which treat every collision as resisting the flow. Tunnelling between modes gives 96% of it, or 0.68 W/(m K), which is left out of the shares of the heat above. In grains of 100 nm, whose walls scatter every phonon, it is 0.71 W/(m K), or 100% as much. That includes 0.68 W/(m K) of tunnelling, which was calculated again with the walls' scattering added to the modes' widths. Of the heat in those grains, tunnelling aside, half is carried below 67 cm⁻¹ and nine tenths below 512, and the lowest three branches carry 23%. With tunnelling, the conductivity within such a grain is 0.70 W/(m K) along a, 0.70 along b and 0.73 along c. Tunnelling isn't calculated again for the mean values without four-phonon scattering and with one isotope of each element, but is held at 0.68 W/(m K).", "By the fitted force constants, the lowest optical mode at Γ is 6 cm⁻¹, moving the atoms mostly perpendicular to c, with 78% of its kinetic energy on Tl (53% on Tl2 and 13% on Tl1) and 12% on Mo; and the lowest mode of the waves that double the cell, at A, is 5 cm⁻¹, moving the atoms mostly perpendicular to c, with 73% of its kinetic energy on Tl (38% on Tl2 and 17% on Tl1), 16% on Mo and 11% on O. Under 40 cm⁻¹ the fit can be off by tens of cm⁻¹, and can hide a weak instability. A mode can be low because its atoms are heavy, so these shares needn't show which atom is held most loosely.", "At 600 K its phonons are strongly damped. Heat then also shifts their frequencies, which is left out, and can change the value by a third or more. The widths and the four-phonon share may be too high, and the conductivity too low, since the crystal has stiff bonds, with phonons up to 975 cm⁻¹, and where such bonds swing, as in a molecular ion, this method can overstate four-phonon scattering.", "In its harmonic spectrum, by frozen waves, a mode at Γ or on the zone's boundary is too soft, beside the calculation's noise, to be sure of its frequency or that it's real."]}, "run_times": {"this_property": ["Drawing of randomly displaced supercells: 3 s on 4 vCPUs (AMD EPYC).", "r²SCAN single point, 54 runs: from 7 s (84 atoms, 2 k-points) to 38 s (140 atoms, 4 k-points) on 16 vCPUs, summing to 14 min.", "r²SCAN DFPT permittivity and Born charges with their ground state (28 atoms, 32 k-points, further k-points of its own for the field's response): 18 s on 16 vCPUs (AMD EPYC).", "phono3py and FourPhonon, phonon Boltzmann transport with three-phonon scattering and randomly sampled four-phonon processes, after a fit of force constants to given forces (28 atoms, 243 three-phonon q-points): 3.7 min on 16 vCPUs (Intel Xeon).", "Together these used 4.8 vCPU-hours."]}}